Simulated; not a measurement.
{"formula": "Cu3Au5", "space_group": "Cmmm", "property": "orbital make-up of the electronic states", "method": {"name": "r²SCAN, with Löwdin's projections of the states", "program": "our DFT code", "known_error": "In our tests on 61 crystals, our DFT code and VASP agreed within 0.05 eV on a centre and 1 point on a share nine times in ten, but another choice of orbitals often changes a share by 10 to 60% of itself, and typically moves a centre by 0.1 eV, or by 0.3 for an early metal's d and 0.7 for a metal's p."}, "notes": ["Our DFT code projects the states on free atoms' orbitals, made orthogonal by Löwdin's method, and our own script averages over energy, so counts and shares are approximate.", "A shell's centre is the mean energy of the middle 80% of its filled states, over all its element's atoms, and its marks are the means around their 10% and 90% points. Its count includes its share of the bonds, so a formally empty shell has one too.", "Energies are from the Fermi level, and states are counted down to −12 eV. A shell may have gaps between its marks, so its centre is a mean and needn't be a level. Weight in a distant band can pull a mark far out, and the centre too.", "Densities of states are of both spins, and are converged to about 5%, except beside narrow peaks and in dips. Those at the Fermi level are averaged over about 0.1 eV, so beside a steep edge they take in its tail.", "These states are calculated without spin–orbit coupling, which would split Au 5d."], "caution": "Some of these results are doubtful; see the notes after them.", "values": {"filled_shells": {"Cu 3d": {"electrons_per_atom": 9.8, "centre_eV": -2.4, "lower_mark_eV": -4.3, "upper_mark_eV": -1.7}, "Au 5d": {"electrons_per_atom": 9.7, "centre_eV": -4.71, "lower_mark_eV": -6.6, "upper_mark_eV": -2.3}}, "states_at_the_fermi_level_per_eV_per_atom": 0.28, "mean_states_per_eV_per_atom_in_ranges_from_the_fermi_level": {"−1.5 to 0 eV": 0.31, "−0.3 to 0 eV": 0.27, "0 to 0.3 eV": 0.26, "0 to 1.5 eV": 0.26}, "shares_at_the_fermi_level_percent": {"Au 5d": 21, "Cu 3d": 12, "the rest": 67}, "states_at_the_fermi_level_per_eV_per_atom_of_its_element": {"Cu 3d": 0.091, "Au 5d": 0.093}}, "structure": {"cell": {"a": 7.566, "b": 8.133, "c": 3.997}, "sites": [["Cu", "2a", 0, 0, 0], ["Cu", "4j", 0, 0.2583, 0.5], ["Au", "2b", 0.5, 0, 0], ["Au", "4e", 0.25, 0.25, 0], ["Au", "4h", 0.2252, 0, 0.5]], "relaxed_in": "r²SCAN", "starting_structure": "a calculated one from the Alexandria database"}, "ground_state": {"method": "r²SCAN", "program": "our DFT code", "energy_above_hull_meV_per_atom": 15, "magnetic_order": "none"}, "notes_on_the_results": {"notes": ["Within 1.5 eV of the Fermi level the density of states, per eV and atom and averaged over about 0.1 eV, is highest (0.59) at the lower end of that range. Within 1.5 eV of the Fermi level it is lowest (0.24) at the upper end of that range.", "The rest of the states lies in shells that aren't named, such as most elements' outer s, or in no orbital, as between the atoms. At the Fermi level it is so large that the named shells are a poor description. Most metals' empty p shells aren't projected on, so their neighbours' counts and shares take in part of that weight.", "The remaining notes are on the crystal's structure and ground state.", "Another structure of this formula, one from Alexandria in space group P4/mmm, lies 14 meV per atom below the crystal."]}, "run_times": {"this_property": ["Our DFT code, r²SCAN single point with density of states (8 atoms, 441 k-points, 2,448-point k-mesh for the density of states): 39 s on 16 vCPUs (Intel Xeon)."]}}